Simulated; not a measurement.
{"material": "amorphous SiO₂/largely crystalline HfO₂ with an oxide layer of 75% Al and 25% Ag", "family": "dipole layers between amorphous silica and largely crystalline hafnia", "design": {"dopant": "Al", "codopant": "Ag", "share": 25}, "added_cations_1e14_per_cm2": {"Ag": 1.81, "Al": 5.44}, "method": "Learned potentials made this structure. NEP89 quenched the two films, and PET-MAD relaxed them, and then, with every mass set to 25 u, melted the middle of the stack at 5000 K, held it at 3200 K for 4.5 ps, cooled it to 1400 K in 9 ps and then to 100 K, and relaxed it. r²SCAN at 500 eV (PAW, Γ point, dipole correction) then relaxed it for up to 12 steps, towards 0.12 eV/Å. Atoms tagged 0 stayed where the potentials put them, and those tagged 2 moved as one body. The undoped stacks' and crystalline oxides' values were calculated beforehand in the DFT code, with the same PAW files. A threshold shift is the vacuum step of a blank, which is the same stack with a layer of HfO₂, less this stack's.", "check_against_measurements": "This method missed its check: for six elements, differences between mean shifts were 0.32 V off, where 0.25 was allowed and predicting no change gives 0.44. That supports a large change's direction, and not its size. The other quantities are unchecked. No measured shift was compared for Ag. Measured with Al alone, in other stacks: +40 mV for each 10¹⁴/cm² (Suarez-Segovia et al., IEEE Electron Device Letters), and +0.12 V for 0.56 nm of its oxide (Zheng et al., IEEE Transactions on Electron Devices, 2022).", "limits": "There is no silicon channel, gate metal or fixed charge, and the layer was put at the interface by hand. The potentials have no explicit long-range electrostatics. PET-MAD's energies favour large dipoles more than r²SCAN's do, so it probably exaggerates differences between layers. The slab's free faces can set its gap. The melt's height is fixed by an assumed volume for each oxide, which the added thickness mostly repeats.", "note": "This is one small glass. Its step scatters from glass to glass by 0.6 to 1.2 V, depending on the layer, so only the mean of many is a prediction. A state's shares are as the DFT code divides it among the atoms, and another division would give other shares.", "zero_of_the_shifts": "The blank only adds HfO₂ to HfO₂, which should shift nothing, yet its vacuum step lies 0.26 ± 0.05 V from that of the stack with no layer, for an unknown cause. So the zero of these shifts is unsure by about that much, and those from the blank were mostly more negative than the measured ones.", "threshold_shift_of_all_cells_V": {"mean": -0.353, "standard_error": 0.078, "cells": 125, "mean_from_the_stack_with_no_layer": -0.095}, "r2SCAN": {"vacuum_step_hafnia_less_silica_eV": -1.247, "slab_gap_eV": 2.708, "highest_filled_state_shares": {"O": 0.41, "Si": 0.02, "Hf": 0.0, "Al": 0.01, "Ag": 0.56}, "lowest_empty_state_shares": {"O": 0.37, "Si": 0.03, "Hf": 0.0, "Al": 0.02, "Ag": 0.57}, "threshold_shift_V": -1.138, "largest_force_left_eV_per_angstrom": 0.08, "dopants": {"Ag": {"effective_coordination_number": 2.85, "oxygen_bond_angstrom": 2.389, "share_of_its_oxygens_on_Si": 0.86, "share_of_its_oxygens_on_Hf": 0.0}, "Al": {"effective_coordination_number": 3.92, "oxygen_bond_angstrom": 1.778, "share_of_its_oxygens_on_Si": 0.45, "share_of_its_oxygens_on_Hf": 0.6}}, "Si_O_Si_bridges": 43, "oxygens_on_one_Si": 10, "O_O_bonds": 0}, "structure_from_the_learned_potentials": {"cell_angstrom": [10.5, 10.5, 29.0], "elements": "O Si Si Si O O O Si O O O Si Si O Si O Si Si Si O Si O O Si O O O Si Si O O O O O Si O O Si O O Si O O O O Si O O Si O O O O Si O Si O O O Si Si O O Si O O O O O O O O Hf O O Hf O O O O Hf O O Hf Hf O Hf O O O Hf O Hf O O O O O Hf O Hf O O O Hf O O Hf O O Hf Hf O O Hf O O O O Hf Hf O O O O Hf O Hf O O Hf O O O Hf O O O Hf O Hf O O Hf O O O Al Al O O Ag Al Al Al Ag O O O Al O O", "tags": "111000111110010001101110010110011100010110000011001010110000011100100001212122111212211222111112212121112212111121222211221111222212112222221121111111111111111111", "positions_angstrom": [[4.672, 1.209, 14.016], [3.002, 4.087, 11.472], [6.516, 7.213, 9.378], [1.159, 3.825, 6.214], [6.919, 7.622, 6.23], [6.469, 1.469, 6.451], [9.56, 4.52, 10.153], [7.953, 4.504, 10.54], [9.509, 9.725, 12.542], [7.916, 1.087, 11.512], [4.186, 9.806, 11.482], [8.874, 3.632, 6.54], [10.361, 4.846, 8.715], [2.416, 0.137, 13.019], [3.841, 4.795, 6.018], [1.033, 4.197, 7.801], [7.846, 0.888, 7.129], [7.201, 1.432, 10.07], [4.875, 9.813, 10.037], [4.77, 3.497, 5.619], [7.559, 4.385, 13.747], [10.244, 0.872, 10.562], [2.489, 7.957, 12.349], [8.081, 8.376, 7.114], [1.217, 0.791, 8.451], [7.878, 4.555, 12.148], [1.856, 8.238, 7.632], [2.681, 9.518, 11.911], [0.65, 10.391, 9.665], [8.982, 2.022, 6.833], [10.392, 9.069, 9.084], [3.438, 5.401, 12.442], [5.628, 8.35, 10.141], [4.209, 7.178, 14.296], [2.26, 1.358, 7.348], [3.602, 4.779, 7.617], [3.718, 9.927, 8.841], [9.463, 0.73, 11.981], [2.317, 4.683, 5.426], [7.314, 3.072, 10.04], [3.178, 1.535, 13.478], [7.567, 8.204, 8.673], [1.594, 2.268, 6.199], [10.159, 4.002, 5.588], [4.715, 6.122, 5.696], [6.066, 3.047, 6.502], [1.498, 4.329, 11.041], [5.735, 0.705, 10.091], [0.318, 7.854, 8.107], [0.245, 6.421, 8.881], [1.721, 9.715, 10.651], [8.157, 9.908, 6.572], [10.449, 0.005, 15.053], [4.162, 3.597, 8.56], [10.125, 1.742, 13.129], [3.016, 6.718, 13.274], [7.372, 3.883, 5.978], [3.384, 2.216, 8.161], [7.768, 0.681, 8.714], [3.17, 9.232, 7.465], [5.41, 7.195, 6.706], [3.998, 3.969, 10.135], [7.195, 5.918, 10.101], [0.4, 1.473, 14.615], [5.585, 6.609, 8.221], [2.811, 0.039, 6.572], [3.274, 2.716, 12.351], [9.612, 7.793, 6.986], [8.996, 4.578, 7.862], [4.389, 8.449, 6.774], [5.712, 3.369, 8.074], [1.814, 6.586, 14.415], [4.201, 0.009, 23.146], [2.343, 6.122, 17.829], [5.673, 0.01, 21.761], [3.248, 10.429, 19.393], [2.908, 8.766, 23.518], [8.194, 7.008, 21.566], [9.936, 10.119, 18.34], [7.458, 8.79, 19.79], [0.609, 1.576, 18.116], [8.197, 3.509, 21.568], [6.77, 6.917, 18.104], [4.201, 3.509, 23.148], [6.785, 5.262, 22.052], [4.336, 5.372, 19.525], [0.445, 5.37, 18.343], [5.668, 7.01, 21.758], [0.102, 1.759, 23.569], [0.102, 8.76, 23.571], [5.637, 1.784, 18.387], [9.537, 5.23, 19.829], [8.35, 3.589, 19.386], [9.531, 1.906, 19.332], [1.455, 3.46, 18.085], [2.948, 0.01, 21.56], [5.349, 8.758, 23.574], [1.772, 8.65, 19.674], [9.453, 3.509, 23.149], [6.892, 3.439, 17.916], [1.535, 5.264, 22.047], [1.758, 1.692, 19.858], [1.981, 1.952, 14.535], [4.85, 5.842, 16.391], [1.538, 1.761, 22.045], [0.417, 7.012, 21.756], [7.056, 0.166, 17.9], [6.788, 1.759, 22.054], [4.495, 8.773, 19.81], [9.369, 4.094, 17.649], [5.857, 8.888, 17.807], [8.292, 6.899, 19.461], [5.673, 3.51, 21.762], [4.259, 1.74, 19.824], [1.537, 8.762, 22.044], [0.422, 0.011, 21.755], [0.1, 5.261, 23.571], [5.346, 5.261, 23.574], [10.063, 7.359, 18.484], [3.016, 3.527, 19.422], [9.451, 7.01, 23.148], [8.199, 0.003, 21.568], [7.016, 5.19, 19.891], [1.837, 0.001, 17.887], [4.387, 3.378, 17.903], [8.342, 0.138, 19.411], [2.946, 3.512, 21.564], [9.456, 0.007, 23.148], [8.159, 5.262, 23.522], [8.162, 1.762, 23.523], [3.056, 7.014, 16.248], [2.906, 5.266, 23.518], [6.115, 8.315, 15.963], [7.036, 1.798, 19.933], [6.787, 8.76, 22.052], [2.942, 7.019, 21.562], [0.421, 3.512, 21.756], [2.91, 1.762, 23.517], [4.198, 7.012, 23.147], [5.35, 1.759, 23.574], [3.275, 7.133, 19.481], [1.78, 5.262, 19.994], [8.159, 8.759, 23.524], [5.687, 5.074, 18.091], [6.791, 5.677, 14.318], [0.172, 5.603, 16.208], [4.594, 0.134, 17.845], [0.712, 8.884, 18.1], [6.421, 1.302, 14.005], [9.5, 7.931, 14.554], [6.838, 2.971, 14.01], [0.072, 4.428, 12.619], [9.084, 9.649, 14.303], [9.807, 4.076, 15.945], [0.3, 7.146, 15.355], [10.242, 7.476, 12.292], [7.591, 0.106, 14.335], [1.26, 8.139, 16.502], [9.074, 4.35, 14.392], [5.783, 6.794, 15.148], [3.914, 8.097, 17.606], [10.444, 2.407, 15.92]]}, "structure_after_r2SCAN": {"cell_angstrom": [10.5, 10.5, 29.0], "elements": "O Si Si Si O O O Si O O O Si Si O Si O Si Si Si O Si O O Si O O O Si Si O O O O O Si O O Si O O Si O O O O Si O O Si O O O O Si O Si O O O Si Si O O Si O O O O O O O O Hf O O Hf O O O O Hf O O Hf Hf O Hf O O O Hf O Hf O O O O O Hf O Hf O O O Hf O O Hf O O Hf Hf O O Hf O O O O Hf Hf O O O O Hf O Hf O O Hf O O O Hf O O O Hf O Hf O O Hf O O O Al Al O O Ag Al Al Al Ag O O O Al O O", "tags": "111000111110010001101110010110011100010110000011001010110000011100100001212122111212211222111112212121112212111121222211221111222212112222221121111111111111111111", "positions_angstrom": [[4.588, 1.079, 14.022], [2.931, 3.897, 11.412], [6.508, 7.223, 9.376], [1.159, 3.825, 6.214], [6.919, 7.622, 6.23], [6.469, 1.469, 6.451], [9.529, 4.558, 10.152], [7.913, 4.492, 10.487], [9.415, 9.624, 12.413], [7.858, 1.072, 11.481], [4.163, 9.802, 11.471], [8.874, 3.632, 6.54], [10.361, 4.846, 8.715], [2.376, -0.064, 13.071], [3.841, 4.795, 6.018], [1.033, 4.197, 7.801], [7.846, 0.888, 7.129], [7.168, 1.432, 10.04], [4.865, 9.816, 10.033], [4.77, 3.497, 5.619], [7.456, 4.221, 13.656], [10.182, 0.862, 10.514], [2.48, 7.833, 12.151], [8.081, 8.376, 7.114], [1.217, 0.791, 8.451], [7.757, 4.47, 12.078], [1.856, 8.238, 7.632], [2.664, 9.426, 11.868], [0.631, 10.4, 9.651], [8.982, 2.022, 6.833], [10.392, 9.069, 9.084], [3.295, 5.235, 12.345], [5.625, 8.358, 10.14], [4.074, 7.003, 14.152], [2.26, 1.358, 7.348], [3.602, 4.779, 7.617], [3.718, 9.927, 8.841], [9.387, 0.648, 11.911], [2.317, 4.683, 5.426], [7.317, 3.059, 9.961], [3.099, 1.377, 13.465], [7.567, 8.204, 8.673], [1.594, 2.268, 6.199], [10.159, 4.002, 5.588], [4.715, 6.122, 5.696], [6.066, 3.047, 6.502], [1.437, 4.058, 10.913], [5.7, 0.717, 10.06], [0.318, 7.854, 8.107], [0.245, 6.421, 8.881], [1.708, 9.756, 10.641], [8.157, 9.908, 6.572], [10.366, -0.194, 14.93], [4.162, 3.597, 8.56], [10.063, 1.622, 13.071], [2.89, 6.585, 13.114], [7.372, 3.883, 5.978], [3.384, 2.216, 8.161], [7.768, 0.681, 8.714], [3.17, 9.232, 7.465], [5.41, 7.195, 6.706], [4.002, 3.89, 10.14], [7.182, 5.927, 10.092], [0.318, 1.283, 14.531], [5.585, 6.609, 8.221], [2.811, 0.039, 6.572], [3.197, 2.529, 12.301], [9.612, 7.793, 6.986], [8.996, 4.578, 7.862], [4.389, 8.449, 6.774], [5.712, 3.369, 8.074], [1.641, 6.475, 14.189], [4.022, -0.25, 22.931], [2.187, 5.891, 17.645], [5.494, -0.249, 21.546], [3.081, 10.177, 19.181], [2.73, 8.508, 23.304], [8.014, 6.75, 21.352], [9.772, 9.873, 18.173], [7.276, 8.54, 19.56], [0.438, 1.322, 17.929], [8.018, 3.25, 21.353], [6.595, 6.654, 17.901], [4.022, 3.251, 22.934], [6.606, 5.004, 21.838], [4.167, 5.121, 19.321], [0.283, 5.149, 18.173], [5.489, 6.752, 21.544], [-0.077, 1.5, 23.354], [-0.077, 8.502, 23.357], [5.458, 1.539, 18.166], [9.367, 4.985, 19.655], [8.174, 3.35, 19.178], [9.341, 1.67, 19.099], [1.275, 3.228, 17.904], [2.769, -0.248, 21.346], [5.17, 8.5, 23.36], [1.604, 8.392, 19.472], [9.274, 3.25, 22.935], [6.726, 3.185, 17.694], [1.356, 5.005, 21.832], [1.584, 1.436, 19.651], [1.883, 1.812, 14.489], [4.665, 5.621, 16.216], [1.359, 1.503, 21.831], [0.238, 6.754, 21.542], [6.892, -0.07, 17.688], [6.609, 1.501, 21.84], [4.341, 8.522, 19.614], [9.173, 3.941, 17.454], [5.701, 8.654, 17.643], [8.115, 6.644, 19.249], [5.494, 3.252, 21.547], [4.084, 1.498, 19.604], [1.358, 8.503, 21.83], [0.243, -0.248, 21.541], [-0.079, 5.002, 23.357], [5.168, 5.002, 23.36], [9.89, 7.125, 18.295], [2.849, 3.289, 19.207], [9.272, 6.752, 22.934], [8.02, -0.255, 21.354], [6.836, 4.929, 19.675], [1.666, -0.25, 17.688], [4.206, 3.138, 17.688], [8.161, -0.097, 19.202], [2.767, 3.253, 21.35], [9.277, -0.251, 22.933], [7.98, 5.004, 23.308], [7.983, 1.503, 23.309], [2.88, 6.801, 16.072], [2.727, 5.007, 23.303], [5.98, 8.118, 15.803], [6.852, 1.55, 19.72], [6.608, 8.501, 21.837], [2.762, 6.761, 21.348], [0.242, 3.254, 21.542], [2.73, 1.504, 23.303], [4.019, 6.753, 22.932], [5.171, 1.501, 23.36], [3.116, 6.883, 19.283], [1.614, 5.016, 19.79], [7.98, 8.501, 23.31], [5.516, 4.818, 17.887], [6.683, 5.49, 14.257], [0.092, 5.386, 16.014], [4.424, -0.12, 17.647], [0.541, 8.642, 17.92], [6.332, 1.142, 13.947], [9.356, 7.757, 14.383], [6.743, 2.804, 13.905], [-0.003, 4.238, 12.501], [8.98, 9.485, 14.164], [9.705, 3.872, 15.793], [0.143, 6.946, 15.181], [10.053, 7.313, 12.133], [7.501, -0.053, 14.244], [1.093, 7.917, 16.336], [8.98, 4.159, 14.255], [5.624, 6.598, 15.021], [3.74, 7.878, 17.411], [10.299, 2.191, 15.82]]}, "run_times": ["melt and quench of 2 cells with the learned potential PET-MAD, 64 runs (162 atoms): 2,179 to 6,500 s each on 4 vCPUs (AMD EPYC, Intel Xeon).", "r²SCAN relaxation, 127 runs (162 atoms): 92 to 948 s each on 16 vCPUs (AMD EPYC, Intel Xeon).", "HSE06 single point, 4 runs (162 atoms): 328 to 1,134 s each on 16 vCPUs (AMD EPYC, Intel Xeon)."]}